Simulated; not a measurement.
{"what": "One Ar atom of 35 eV hits bare W(110), along the normal, as an ion from a plasma would", "aimed_at": "a point 0.1 Å from the middle of the widest gap between the top atoms", "series": "Other records change one of the energy, the projectile, the angle, the aim and the surface.", "method": "Born–Oppenheimer dynamics on r²SCAN forces from plane-wave PAW DFT in VASP, at a cutoff of 400 eV, with the PAW files W_sv_GW and Ar_GW, the Γ point, Gaussian smearing of 0.2 eV and no dipole correction. Our script moved the atoms by velocity Verlet, with a varying time step. The slab was relaxed in r²SCAN, to forces of 0.03 eV/Å, and starts at rest, with no thermal or zero-point motion. The Ar arrives as a neutral atom with 35 eV far from the surface, and stands for an ion that has been neutralised on its way in. The atoms at the slab's back are on weak springs, with friction and a mass of at least 16 daltons, so that they take up the shock as a deep solid would. Atoms over 5.4 Å to the side of the first contact have a weaker friction, which takes up what would have spread sideways, unless the projectile has touched them or they're off their sites. Spin-polarised states are tried as atoms come loose, but only for H and for those with two or more unpaired electrons when free, and not always for fast ones, which can be taken out from 1 Å beyond a bond's length. If a trial's state is lower, and the atom or group that gains the moment is loose, that gets the difference back as motion, having been pulled back by too high a state. Otherwise the difference is lost. Whatever comes clear of the slab is taken out of the cell, and its energy is corrected for the rest of its way by calculating it and the slab apart. The run ends 60 fs after the last atom had 1 eV or was on its way out, or at a limit of time or steps. It goes on for up to 510 fs after the hardest collision while a halogen, or a projectile heavier than He, is driven in and most of the energy is potential, since it may then rebound. If a bond has changed, an atom other than H is over 2 Å from its place, or the slab has gained or lost an atom, it's then relaxed with its back held, which is a sudden quench.", "surface": "The slab was cut from the bulk crystal, with 5 atomic layers. The lowest 2 are held at the bulk's places. For this impact it was repeated sideways, to 2.17 times the area. The cell is W₁₃₀, over 184 Å², and 8.9 Å thick. Here only 26 atoms count as its back, and the rest are free.", "known_errors": "This is one trajectory, and no yield or mean. The first collision changes smoothly with the aim and the energy, but what leaves and what damage stays can change wholly with a shift of a few tenths of an Å, as a real surface's vibrations would bring. The surface is undamaged, where one under a plasma is soon disordered. The electrons stay in their ground state, so an ion's neutralisation energy and any heating of the electrons are left out. Along the part of its path that lies no more than 1 Å outside the slab, Lindhard and Scharff's formula puts the projectile's loss to them at 1.7 eV (5% of its energy), which is only a rough guide for so slow an atom. The usual cells' sizes and frictions were tested with the learned potential NEP89 and a ZBL repulsion, on 780 impacts of Ar at 25 to 75 eV on 13 surfaces, against cells of about 800 to 1,500 atoms, which for the amorphous ones were wider but no deeper. The projectile's fate was the same in 97%, and the energy that it kept differed by a mean 0.4% of the impact's. Where either cell lost an atom off its top, both lost as many in about 70%. The counts of broken bonds differed by 28% of their mean. In r²SCAN this method passed our check against measured scattering and trapping of noble gases on Pt and W, which doesn't test damage or sputtering. For Xe of 4 to 14 eV on Pt(111), the 89 of 96 trajectories that left at the measured angles lost a mean 47% of their energy, against 53% measured at 800 K (Rettner, Barker and Bethune, Phys. Rev. Lett. 67, 2183 (1991), read off a later replot). Their mean error was 11% of the loss, and 34% of its larger changes, of which 94% had the right sign. That met the mark that we had set beforehand. Of He atoms of 8, 15 and 25 eV on W(100), in a narrower cell of 64 atoms with the c(2×2) reconstruction, 0 of 32, 4 of 32, 9 of 32 weren't reflected, which a thin slab and a short run overstate, against 1%, 6%, 20% measured (van Gorkum and Kornelsen, Radiat. Eff. 52, 25 (1980)). That met the mark that we had set beforehand.", "doubts": ["Some of these results are doubtful; see the notes after them."], "depths": "Depths count down from the host's top, which is the highest atom of its own elements in the slab at rest, outside any loose molecule, and are negative above that. Bonds are judged by distance.", "first_atoms_near_the_line_of_flight_in_r²SCAN": [{"atom": "W", "depth_Å": 0.0, "off_the_line_by_Å": 1.57, "bonded_to": "10 W", "its_shortest_bond_Å": 2.67, "Bader_charge_e": -0.06}, {"atom": "W", "depth_Å": 0.0, "off_the_line_by_Å": 1.73, "bonded_to": "10 W", "its_shortest_bond_Å": 2.67, "Bader_charge_e": -0.06}, {"atom": "W", "depth_Å": 0.0, "off_the_line_by_Å": 1.75, "bonded_to": "10 W", "its_shortest_bond_Å": 2.67, "Bader_charge_e": -0.06}, {"atom": "W", "depth_Å": 2.15, "off_the_line_by_Å": 0.51, "bonded_to": "14 W", "its_shortest_bond_Å": 2.67, "Bader_charge_e": 0.05}], "outcome_in_r²SCAN": "The Ar is reflected, and keeps 6.35 eV (18.1% of its energy). Nothing else leaves within 703 fs. No bond is left broken or new.", "the_trajectory_in_r²SCAN": {"fs": 703, "steps": 169, "the_projectile's_greatest_depth_Å": 0.51, "its_closest_approaches_Å": {"W": 1.7}, "what_came_clear": [{"what": "Ar", "through": "the top", "clear_after_fs": 151, "kinetic_energy_far_away_eV": 6.35, "degrees_from_the_normal": 4, "turned_by_degrees": 176, "cost_of_the_rest_of_its_way_when_taken_out_eV": 0.03}], "greatest_kinetic_energy_of_one_of_the_slab's_atoms_eV": {"W": {"in_the_trajectory": 6.7, "from_a_head-on_collision_of_two_free_atoms": 20.53}}, "where_the_energy_is_at_the_end_eV": {"the_motion_of_all_that_left": 6.35, "the_motion_of_all_that_stayed": 6.22, "potential_energy": 6.73, "taken_up_by_friction": 15.73, "lost_in_changes_of_electronic_state": 0.0, "lost_by_the_total's_error": -0.02}, "some_steps": {"columns": ["fs", "the projectile's depth, Å", "its kinetic energy, eV", "its nearest atom, Å", "the slab's kinetic energy, eV", "the potential energy, eV"], "rows": [[1.0, -3.97, 35.02, "W 4.27", 0.0, -0.02], [6.0, -3.32, 34.93, "W 3.67", 0.0, 0.05], [11.0, -2.67, 34.49, "W 3.10", 0.0, 0.49], [16.1, -2.02, 33.09, "W 2.56", 0.0, 1.89], [21.3, -1.38, 29.24, "W 2.09", 0.03, 5.66], [27.2, -0.74, 18.23, "W 1.78", 0.58, 16.16], [37.9, -0.01, 5.53, "W 1.71", 7.82, 21.58], [78.5, -0.28, 4.37, "W 2.50", 13.7, 16.9], [104.1, -1.59, 6.14, "W 3.09", 11.75, 16.97], [127.6, -2.89, 6.43, "W 3.91", 8.36, 19.66], [151.0, -4.19, 6.38, "W 4.71", 5.39, 21.83], [193.1, null, null, null, 10.49, 15.37], [697.0, null, null, null, 6.04, 7.04]]}}, "the_hardest_collision": {"about": "The step with the greatest force on the projectile, before anything had left. Its potential energy counts from the slab at rest and the projectile far away, and is a single point in each method on r²SCAN's structures. ", "fs": 27.2, "depth_Å": -0.74, "nearest_atom": "W", "distance_Å": 1.78, "r²SCAN_force_eV_per_Å": 25.4, "the_projectile's_kinetic_energy_eV": 18.23, "potential_energy_eV": {"r²SCAN": 16.16, "r²SCAN+rVV10": 15.93, "PBEsol": 14.98, "RPBE": 17.09}, "the_methods'_spread": "2.11 eV, which is 6% of the impact's energy"}, "starting_structure": {"about": "36 atoms at and beneath the first contact, relaxed in r²SCAN. All places are in Cartesian Å, with x and y from the aim, and z from the host's top. The line of flight crosses x = y = 0 at z = 0.00.", "cell": [[8.579, -10.784, 0.0], [13.821, 4.044, 0.0], [0.0, 0.0, 22.9]], "atoms": ["W 1.12 1.09 0.00", "W 0.65 -1.61 0.00", "W -1.74 -0.26 0.00", "W -1.26 2.44 0.00", "W 3.51 -0.26 0.00", "W -2.21 -2.95 0.00", "W 1.60 3.79 0.00", "W 3.03 -2.96 0.00", "W -4.12 1.09 0.00", "W 0.17 -4.30 0.00", "W 3.98 2.44 0.00", "W -4.59 -1.61 0.00", "W -0.78 5.13 0.00", "W -3.64 3.79 0.00", "W -0.31 0.41 -2.15", "W 2.08 -0.93 -2.15", "W -0.78 -2.28 -2.15", "W 2.55 1.76 -2.15", "W 0.17 3.11 -2.15", "W -2.69 1.76 -2.15", "W -3.17 -0.93 -2.15", "W 1.60 -3.63 -2.15", "W 4.94 0.42 -2.15", "W -2.21 4.46 -2.15", "W 4.46 -2.28 -2.15", "W -1.26 -4.98 -2.15", "W -3.64 -3.63 -2.15", "W 3.03 4.46 -2.15", "W -5.55 0.41 -2.15", "W 1.12 1.09 -4.40", "W 0.65 -1.61 -4.40", "W -1.74 -0.26 -4.40", "W -1.26 2.44 -4.40", "W 3.51 -0.26 -4.40", "W -2.21 -2.96 -4.40", "W 1.60 3.79 -4.40"]}, "notes_on_the_results": {"doubts": ["The run reached its limit of time at 703 fs, so more might yet have happened."]}, "run_times": ["r²SCAN relaxation in VASP, 2 runs (130 atoms): 6,508 to 8,967 s each on 32 vCPUs (AMD EPYC).", "single points of a free atom or molecule in VASP, in several spin states (r²SCAN) (1 atoms): 32 s on 16 vCPUs (AMD EPYC).", "a leg of a r²SCAN trajectory in VASP, 4 runs (131 atoms): 6,997 to 13,308 s each on 32 vCPUs (AMD EPYC, Intel Xeon).", "single points in VASP (r²SCAN, r²SCAN+rVV10, PBEsol, RPBE), 2 runs (130 to 131 atoms): 1,448 to 1,585 s each on 32 vCPUs (AMD EPYC, Intel Xeon).", "single points of a free atom or molecule in VASP, in several spin states (r²SCAN, r²SCAN+rVV10, PBEsol, RPBE) (1 atoms): 54 s on 16 vCPUs (AMD EPYC).", "r²SCAN single point in VASP, with Bader's charges by critic2 (130 atoms): 938 s on 32 vCPUs (AMD EPYC)."]}